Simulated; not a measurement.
{"formula": "Pd6Bi2Te", "space_group": "Immm", "property": "plasma frequency and Fermi velocity", "method": {"name": "r²SCAN", "program": "The DFT code and BoltzTraP2 26.3.1", "known_error": "In our tests on 28 metals, its plasma frequencies missed the measured ones by 13% in the median and were mostly too high, most of all in the magnets Fe and FeSn, at 1.7 and 2.6 times the measured."}, "notes": ["BoltzTraP2 interpolated the bands from 560 irreducible k-points. The sums over the Fermi surface are at 300 K, without spin–orbit coupling. The plasma frequency is Drude's, unscreened. All electrons are taken to have one mean free path λ, which isn't calculated. Correlations that make electrons heavier are left out."], "structure": {"cell": {"a": 3.44, "b": 7.75, "c": 13.239}, "sites": [["Pd", "4g", 0, 0.2212, 0], ["Pd", "8l", 0, 0.2065, 0.3342], ["Bi", "4i", 0, 0, 0.165], ["Te", "2c", 0.5, 0.5, 0]], "relaxed_in": "r²SCAN", "starting_structure": "a calculated one from the Alexandria database"}, "values": {"plasma_frequency_eV": 3.94, "rms_fermi_velocity_1e5_m_per_s": 5.15, "resistivity_times_mean_free_path_1e-16_ohm_m2": 19.2, "lowest_plasma_frequency_eV": 3.05, "highest_plasma_frequency_eV": 4.55, "resistivity_times_mean_free_path_along_best_axis_1e-16_ohm_m2": 15.5, "resistivity_times_mean_free_path_along_worst_axis_1e-16_ohm_m2": 27.0}, "ground_state": {"method": "r²SCAN", "program": "dft", "energy_above_hull_meV_per_atom": 103, "magnetic_order": "none"}, "notes_on_the_results": {"notes": ["The plasma frequency is 4.55 eV along b, 4.06 along c and 3.05 along a, with a root mean square of 3.94. On their own k-mesh, these sums have 0.44 states per eV and atom at the Fermi level.", "The resistivity times λ is 15.5 × 10⁻¹⁶ Ω m² along b, 18.4 along c and 27.0 along a, with a harmonic mean of 19.2."]}, "run_times": {"this_property": ["r²SCAN single point with band energies, 5 runs (9 atoms, 288 k-points): from 9 s (bands at 96 k-points) to 41 s (bands at 560 k-points) on 16 vCPUs, summing to 2.5 min.", "BoltzTraP2, band interpolation and Boltzmann transport, 3 runs (9 atoms, 5 bands): from 5 s (96 irreducible k-points) to 7 s (560 irreducible k-points) on 4 vCPUs (AMD EPYC), summing to 19 s.", "Together these used 41 vCPU-minutes."]}}